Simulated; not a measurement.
{"formula": "Fe3CoAl4", "space_group": "P4/mmm", "property": "Bader charges", "method": {"name": "r²SCAN, with Bader's analysis of the density", "program": "our DFT code", "known_error": "In our tests on over 100 crystals, our DFT code's and VASP's mean charges of an element differed by 0.01 e in the median, and by about 0.3 e at most, in perchlorates, where our DFT code's match a calculation with all the electrons."}, "notes": ["Sites are numbered by element in the order of the structure's list, and are given only where an element's atoms differ by 0.05 e or more.", "A Bader charge is not an oxidation state: in a salt it's usually smaller, and in an alloy it also counts how the atoms share the space.", "Our own script averages the atoms' charges, and gives any maximum of the density on a bond between two like atoms of a non-metal or metalloid to those atoms.", "Electrons between the atoms, as in an electride, count as an atom's unless the density has a maximum there.", "The remaining notes are on the crystal's structure and ground state.", "r²SCAN puts the magnetic metals Cr, Fe and Co too low in energy beside many of their compounds, so one that has been made can seem unstable, most of all where that element is among its competing phases.", "r²SCAN can give a metal moments that are too large, or that the real one lacks, and can choose the wrong order."], "caution": "The crystal's structure or ground state is in some doubt; see the notes after the results.", "values": {"mean_charges_e": {"Fe": -1.42, "Co": -2.25, "Al": 1.63}, "charges_of_unlike_sites_e": {"Al1": 1.46, "Al2": 1.8}, "mean_basin_volumes_Å3": {"Fe": 17.5, "Co": 18.5, "Al": 6.7}}, "structure": {"cell": {"a": 2.761, "c": 12.864}, "sites": [["Fe", "1a", 0, 0, 0], ["Fe", "2g", 0, 0, 0.2579], ["Co", "1b", 0, 0, 0.5], ["Al", "2h", 0.5, 0.5, 0.1291], ["Al", "2h", 0.5, 0.5, 0.3861]], "relaxed_in": "r²SCAN", "starting_structure": "a calculated one from the Alexandria database"}, "ground_state": {"method": "r²SCAN", "program": "our DFT code", "energy_above_hull_meV_per_atom": 15, "magnetic_order": "antiferromagnetic"}, "notes_on_the_results": {"notes": ["The remaining notes are on the crystal's structure and ground state.", "Against the structure on which the magnetic orders were first compared, the lowest one's relaxation strains the crystal by up to 6.5% and shifts atoms by up to 0.07 Å."]}, "run_times": {"this_property": ["Our DFT code, r²SCAN single point with Bader charges (16 atoms, 486 k-points, spin-polarised): 21 s on 16 vCPUs (AMD EPYC)."]}}